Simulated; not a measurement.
{"formula": "Li2MnSiS4", "space_group": "I-4", "property": "orbital make-up of the electronic states", "method": {"name": "r²SCAN, with Löwdin's projections of the states", "program": "our DFT code", "known_error": "In our tests on 61 crystals, our DFT code and VASP agreed within 0.05 eV on a centre and 1 point on a share nine times in ten, but another choice of orbitals often changes a share by 10 to 60% of itself, and typically moves a centre by 0.1 eV, or by 0.3 for an early metal's d and 0.7 for a metal's p."}, "notes": ["Our DFT code projects the states on free atoms' orbitals, made orthogonal by Löwdin's method, and our own script averages over energy, so counts and shares are approximate.", "A shell's centre is the mean energy of the middle 80% of its filled states, over all its element's atoms, and its marks are the means around their 10% and 90% points. Its count includes its share of the bonds, so a formally empty shell has one too.", "Energies are from the valence-band top, and states are counted down to −12 eV, or −17 for Si 3p and S 3p. A shell may have gaps between its marks, so its centre is a mean and needn't be a level. Weight in a distant band can pull a mark far out, and the centre too.", "The shares of the highest filled and the lowest empty state are means over any states that are degenerate with them. Those within 0.3 eV can differ, since a flatter band nearby can outweigh that state.", "The rest of the states lies in shells that aren't named, such as most elements' outer s, or in no orbital, as between the atoms. Most metals' empty p shells aren't projected on, so their neighbours' counts and shares take in part of that weight.", "The remaining notes are on the crystal's structure and ground state.", "r²SCAN can choose the wrong magnetic order, or give one to a crystal that really has none."], "caution": "The crystal's structure or ground state is in some doubt; see the notes after the results.", "values": {"filled_shells": {"Mn 3d": {"electrons_per_atom": 5.3, "centre_eV": -2.14, "lower_mark_eV": -3.6, "upper_mark_eV": -0.3}, "Si 3p": {"electrons_per_atom": 2.2, "centre_eV": null, "lower_mark_eV": null, "upper_mark_eV": -3.1}, "S 3p": {"electrons_per_atom": 5.0, "centre_eV": -2.38, "lower_mark_eV": -4.8, "upper_mark_eV": -0.6}}, "shares_within_0.3_eV_of_the_valence_band_top_percent": {"S 3p": 66, "Mn 3d": 29, "Si 3p": 1, "the rest": 4}, "shares_within_0.3_eV_of_the_conduction_band_bottom_percent": {"Mn 3d": 69, "S 3p": 7, "Si 3p": 4, "the rest": 19}, "shares_of_the_highest_filled_state_percent": {"S 3p": 72, "Mn 3d": 25, "Si 3p": 1, "the rest": 2}, "shares_of_the_lowest_empty_state_percent": {"Mn 3d": 65, "S 3p": 10, "Si 3p": 1, "the rest": 23}}, "structure": {"cell": {"a": 5.568, "c": 10.337}, "sites": [["Li", "2a", 0, 0, 0], ["Li", "2c", 0, 0.5, 0.25], ["Mn", "2b", 0, 0, 0.5], ["Si", "2d", 0, 0.5, 0.75], ["S", "8g", 0.223, 0.2769, 0.6326]], "relaxed_in": "r²SCAN", "starting_structure": "a calculated one, made by putting other elements into a structure from the Materials Project or the Crystallography Open Database and relaxing it with the learned potential PET-OMat"}, "ground_state": {"method": "r²SCAN", "program": "our DFT code", "energy_above_hull_meV_per_atom": 6, "magnetic_order": "antiferromagnetic"}, "notes_on_the_results": {"notes": ["Part of Si 3p lies far down, among the s bands, which pull its lower mark down to −12.4 eV, and can pull its centre too, which comes out at −6.79 eV, so neither is given as a value.", "The remaining notes are on the crystal's structure and ground state.", "The crystal lies 6 meV per atom above another structure of this formula, one built by analogy with a form of Li₂MnGeS₄, in space group Pna2_1.", "Without a U, the gap in r²SCAN of a compound with moments on an open d shell can be several times too narrow."]}, "run_times": {"this_property": ["Our DFT code, r²SCAN single point with density of states (16 atoms, 75 k-points, 600-point k-mesh for the density of states, spin-polarised): 92 s on 16 vCPUs (Intel Xeon)."]}}